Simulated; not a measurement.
{"formula": "Rb2ScPuS4", "space_group": "P2/m", "property": "magnetic ordering temperature, exchange couplings and magnons", "method": {"name": "r²SCAN+rVV10 fit to collinear orders' energies, with a classical Monte Carlo", "program": "The DFT code and UppASD 6.0.2", "known_error": "Our tests had too few crystals with such spins to give its error."}, "notes": ["These values belong to the calculated collinear order, which may well not be the real one, and another order would have others.", "The couplings are from the energies of collinear orders, with the relaxed crystal held. 16 runs were made, in cells of up to 32 atoms. The k-meshes have 24 to 48 points.", "The Curie–Weiss temperature is much rougher than an ordering temperature, and can have the wrong sign where couplings compete.", "With the same couplings, quantum spins S would have mean-field and Curie–Weiss temperatures (S + 1)/S times as large as these classical ones.", "The remaining notes are on the crystal's structure and ground state.", "A partly filled 5f shell has several states in r²SCAN, and a calculation can end in one that is up to 0.1 eV per atom above the lowest, with another gap and another ranking of the magnetic orders.", "r²SCAN puts the filled 5f levels of plutonium too high and the empty ones too low, so the real gap may be much wider than r²SCAN's.", "With spin–orbit coupling a gap in r²SCAN+rVV10 is usually too narrow, so it needn't be nearer the real one than the gap without.", "r²SCAN+rVV10 can choose the wrong magnetic order, or give one to a crystal that really has none."], "caution": "Some of these results are doubtful; see the notes after them.", "structure": {"cell": {"a": 6.959, "b": 3.984, "c": 7.9, "beta": 106.76}, "sites": [["Rb", "1a", 0, 0, 0], ["Rb", "1e", 0.5, 0.5, 0], ["Sc", "1f", 0, 0.5, 0.5], ["Pu", "1g", 0.5, 0, 0.5], ["S", "2m", 0.2141, 0, 0.6864], ["S", "2n", 0.2511, 0.5, 0.3077]], "relaxed_in": "r²SCAN+rVV10", "starting_structure": "a calculated one from the Alexandria database"}, "values": {"neel_temperature_K": null}, "ground_state": {"method": "r²SCAN+rVV10", "program": "dft", "energy_above_hull_meV_per_atom": 19, "magnetic_order": "antiferromagnetic"}, "notes_on_the_results": {"notes": ["Because of the f moments of Pu, none of the figures below is given as a value.", "They are fitted to E = −Σ J e·e over pairs of unit vectors, so a positive J favours parallel spins. There are 5 couplings, out to 8.0 Å, which take in those of longer bonds. Of the couplings, 2 are too small to tell from none, and taken as none. The fit misses the energies by 0.10 meV per spin, where those energies span 22 meV per spin. The spins are Pu 5.0 μB, by the orders' net moments. Spin–orbit coupling is left out, and the functional describes the f moments of Pu badly, so what follows may be far from the truth. One of the orders lies 6.2 meV per spin below the calculated order.", "The chief couplings in meV, each with the first atom's number of such neighbours and how their spins lie: Pu–Pu −7.63 (2 at 3.98 Å, opposed), −6.97 (2 at 7.97 Å, parallel), +0.11 (4 at 8.02 Å, parallel).", "All of one atom's couplings add up to: Pu +1.75 meV. In such a sum each counts as positive where it favours this order. In the model, parallel spins lie 15 meV per spin above this order, with the structure held.", "Cooled in UppASD, the model ends in a spiral or canted state, 7.2 meV per spin below this order. That gain is 89.1% of the cooled state's energy. In that state the Pu–Pu pairs at 3.98 Å that are opposed in this order have a mean cosine of −0.31, and the Pu–Pu pairs at 7.97 Å that are parallel in this order have a mean cosine of −0.81.", "In a classical Monte Carlo (UppASD) the cooled state orders at 6.1 K, against 62 K in mean field. That state isn't the collinear order that was calculated. Its couplings of over a twentieth of the strongest join the spins only into chains. The Monte Carlo's figure then rests on what little holds the order together, and on the shape of the sample that was simulated, so it isn't given as a value. Whether and where the real crystal orders would also depend on quantum fluctuations and on the anisotropy, which is left out. The Curie–Weiss temperature is −111 K for these classical spins.", "The remaining notes are on the crystal's structure and ground state.", "The ground state's moments on plutonium are the spins alone, without the orbital moments that spin–orbit coupling brings. The real moments on plutonium, and their order, may be quite different, or they may vanish.", "The ground state's band edges weren't searched for again with spin–orbit coupling, so its gap with that may be too wide."]}, "run_times": {"this_property": ["r²SCAN+rVV10 single point, 16 runs (spin-polarised): from 30 s (16 atoms, 48 k-points) to 4.2 min (32 atoms, 24 k-points) on 16 vCPUs, summing to 30 min.", "UppASD, classical Heisenberg Monte Carlo temperature scan with the model's ground state (4 spins and 16 couplings per cell, supercells of some thousands of spins): 56 s on 16 vCPUs (AMD EPYC).", "Together these used 8.2 vCPU-hours."]}}